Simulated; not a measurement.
{"formula": "Si", "crystal": "Si", "space_group": "Fd-3m", "property": "how much a point defect lowers the lattice thermal conductivity", "of": {"defect": "a vacancy on Si's site", "site": "8a (0.125, 0.125, 0.125)", "charge": 2, "unpaired_electrons": 0, "masses_amu": {"Si": 28.1}, "1e20_per_cm3_as_percent_of_the_atoms": 0.2}, "series": ["Defects on Si's site in Si, at a charge of +2, as scatterers of heat", "A vacancy on Si's site in Si, at each charge, as a scatterer of heat", "A vacancy on Si's site in different crystals, at a charge of +2, as a scatterer of heat"], "method": {"programs": "VASP 6.6.1 for the forces, phono3py 4.13 for three-phonon scattering and the Boltzmann equation, FourPhonon 1.3 for four-phonon scattering, and our own scripts for the sum over the three lowest branches, isotope scattering (by Tamura's formula), relaxations, force constants and T-matrix", "steps": ["The defect was relaxed in r²SCAN from only 3 starting structures, which ended within 0.01 eV of each other, and the lowest was kept, so a lower structure may have been missed. Its charge and spin were chosen to give a closed shell, and we haven't checked that this charge is the stable one at any Fermi level.", "It was relaxed in r²SCAN in supercells of 64 and 216 sites, and from r²SCAN's structure in HSE06 and in PBEsol in 64, each at that method's own lattice constants, in a uniform background charge. Since one k-point can distort a defect in the small supercell, r²SCAN relaxed it there with 4 symmetric ones, and the force that one alone then leaves was taken out of the other two methods' relaxations. Its distances and stretching constants are given for the large supercell in r²SCAN, and for the small one in the other two.", "In each of those, force constants were calculated for the first neighbours of the vacant site, and for any far-moved or spin-bearing atoms and their neighbours, by moves of ±0.02 Å, with symmetry used for equivalent atoms. In r²SCAN's small supercell that was done for the nearest 16 atoms, out to about the second neighbours, and every method takes the outer ones' part from there. HSE06 and PBEsol take the change from the small supercell to the large one from r²SCAN. Further out, to about 11 Å, the change in the force constants comes from the defect's strain and the pure crystal's third-order constants.", "Each phonon's rate of scattering is the T-matrix's, which holds to all orders for one defect in an endless crystal (after Mingo and others, 2010). It's averaged over the defect's orientations, multiplied by the concentration, and added to the phonon's other rates. A rate that is given for a frequency is a weighted mean over the phonons within about 12% of it, each scaled to it as the fourth power (or within about 20% and as the square, for the pure crystal's). So near a sharp resonance it can be far from the rate at that very frequency. Mass and bonds interfere, so their separate parts don't add up to the whole. A resonance here is a frequency at which one scattering channel's phase shift rises through an odd multiple of π/2, where that channel scatters as strongly as it can. It may be sharp or very broad, and is counted only if the shift goes on by at least 0.1π before it falls back. The shifts are found with the crystal's spectrum smoothed over about 0.2% of its highest frequency, so a resonance that needs a sharper feature of that spectrum, such as a flat band's edge, isn't counted. In 200 tests on coarser grids of frequencies and wavevectors, 96% gave the same result within 3%. In the others the lowest resonance moved by up to 60%, or was found on only one grid.", "The pure crystal was relaxed in each method, at 0 K and with no thermal expansion. HSE06's was relaxed in r²SCAN with the hybrid's change in the forces and stress added, as found in a supercell of 64 atoms.", "Its harmonic force constants come from moving each atom by ±0.02 Å, in r²SCAN in a supercell of 216 atoms. HSE06's and PBEsol's are those, plus the method's own difference from r²SCAN in 64 atoms. Each supercell has one k-point, away from Γ, and a cutoff of 420 eV.", "Its third- and fourth-order constants were fitted to the forces in small, randomly shaken supercells, in r²SCAN and in PBEsol. HSE06 has no fit of its own. It takes r²SCAN's, with the third order multiplied by 1.02, the ratio of the two methods' cubic forces in one shaken supercell.", "The conductivity is the lattice's alone, with three-phonon, four-phonon and natural isotope scattering, and is a mean over directions unless one is named. Relaxation times were summed over a mesh of 29,791 wavevectors, except in the three lowest branches, which our own script summed over 6,000 distinct ones that crowd towards Γ. There the three- and four-phonon rates are interpolated, with the three-phonon ones near Γ calculated on meshes two and four times as fine. For longer waves than were calculated, both are taken to fall as the square of the frequency. What the full solution of the Boltzmann equation adds to the relaxation times' result was taken from a mesh of 9,261 wavevectors, and the tunnelling between branches was added."], "known_error": "This method missed our pass mark against measurements at 300 K. For 11 impurities that give few free carriers, r²SCAN's added thermal resistivity is typically off by a factor of 1.6, either way, where the mark was 1.5. The worst three are off by 2.5 to 3, and the conductivity itself typically by 22%. Of 21 pairs of their samples that differ clearly, 15 are in the right order. A twelfth impurity gave no result. It's much worse for dopants that give free carriers. For five in Si, 3C-SiC and GaN, the measured added resistivity is typically four times r²SCAN's, and can be far more, probably because the carriers' own scattering is left out. So these values aren't those of a crystal with that many free carriers. The change in the force constants is cut off beyond the nearest atoms, in every method alike. Against r²SCAN's own forces for a frozen sound wave, on ten dopants, that put the bonds' part of the scattering off by about 10% in the middle of the acoustic band, and by a typical factor of 1.5 (2.7 at worst) at the lowest frequencies tested, either way. Against published calculations of 12 defects, r²SCAN's added resistivity is within 40% for nine. For three shallow dopants it's about two to four times smaller than theirs, which we haven't explained."}, "results": {"r²SCAN": {"mean_conductivity_at_300_K_without_free_carriers_W_per_m_K": {"pure": 159, "1e17 per cm³": 157, "1e18 per cm³": 146, "1e19 per cm³": 107, "1e20 per cm³": 45.5, "1e21 per cm³": 12.2}, "defects_per_cm3_that_lower_it_by": {"a tenth": 1.3e+18, "half": 2.8e+19}, "with_1e20_defects_per_cm3": {"fall_at_300_K_percent": 71, "added_thermal_resistivity_at_300_K_m_K_per_kW": 16, "other_conductivities_W_per_m_K": {"at 200 K": {"pure": 285, "with_defects": 58.3}, "at 400 K": {"pure": 110, "with_defects": 38.5}, "at 600 K": {"pure": 67.1, "with_defects": 29.5}, "with boundaries that limit free paths to 20 nm, at 300 K": {"pure": 17.9, "with_defects": 12.0}, "with boundaries that limit free paths to 100 nm, at 300 K": {"pure": 46.2, "with_defects": 20.2}, "with boundaries that limit free paths to 1000 nm, at 300 K": {"pure": 95.0, "with_defects": 27.2}}, "below_which_half_of_the_heat_is_carried_by_relaxation_times_at_300_K": {"frequency_THz": {"pure": 3.1}, "free_path_nm": {"pure": 370}}, "mean_scattering_rates_of_phonons_at_300_K_per_ns": {"3 THz": {"by_the_defects": 140, "in_the_pure_crystal": 14}, "4 THz": {"by_the_defects": 170, "in_the_pure_crystal": 41}, "6 THz": {"by_the_defects": 150, "in_the_pure_crystal": 53}}}, "lowest_resonance": {"frequency_THz": 2.2}, "the_neighbours_of_the_empty_site": [{"to": "4 Si", "distance_Å": 2.39}], "Si's_neighbours_in_the_pure_crystal": [{"to": "4 Si", "distance_Å": 2.36, "stretching_constant_eV_per_Å2": 7.8}]}, "HSE06": {"mean_conductivity_at_300_K_without_free_carriers_W_per_m_K": {"pure": 167, "1e17 per cm³": 165, "1e18 per cm³": 150, "1e19 per cm³": 107, "1e20 per cm³": 43.5, "1e21 per cm³": 11.3}, "defects_per_cm3_that_lower_it_by": {"a tenth": 9.5e+17, "half": 2.3e+19}, "with_1e20_defects_per_cm3": {"fall_at_300_K_percent": 74, "added_thermal_resistivity_at_300_K_m_K_per_kW": 17, "other_conductivities_W_per_m_K": {"at 200 K": {"pure": 302, "with_defects": 54.6}, "at 400 K": {"pure": 116, "with_defects": 37.2}, "at 600 K": {"pure": 70.9, "with_defects": 28.9}, "with boundaries that limit free paths to 20 nm, at 300 K": {"pure": 18.1, "with_defects": 12.3}, "with boundaries that limit free paths to 100 nm, at 300 K": {"pure": 46.6, "with_defects": 20.7}, "with boundaries that limit free paths to 1000 nm, at 300 K": {"pure": 97.0, "with_defects": 27.2}}, "below_which_half_of_the_heat_is_carried_by_relaxation_times_at_300_K": {"frequency_THz": {"pure": 3.0}, "free_path_nm": {"pure": 440}}, "mean_scattering_rates_of_phonons_at_300_K_per_ns": {"1 THz": {"by_the_defects": 2.8, "in_the_pure_crystal": 0.88}, "1.5 THz": {"by_the_defects": 46, "in_the_pure_crystal": 2.3}, "2 THz": {"by_the_defects": 770, "in_the_pure_crystal": 5.0}, "3 THz": {"by_the_defects": 130}, "4 THz": {"by_the_defects": 170, "in_the_pure_crystal": 39}, "6 THz": {"by_the_defects": 140, "in_the_pure_crystal": 56}}}, "lowest_resonance": {"frequency_THz": 1.9}, "the_neighbours_of_the_empty_site": [{"to": "4 Si", "distance_Å": 2.46}], "Si's_neighbours_in_the_pure_crystal": [{"to": "4 Si", "distance_Å": 2.35, "stretching_constant_eV_per_Å2": 8.1}]}, "PBEsol": {"mean_conductivity_at_300_K_without_free_carriers_W_per_m_K": {"pure": 127, "1e17 per cm³": 125, "1e18 per cm³": 113, "1e19 per cm³": 80.7, "1e20 per cm³": 34.7, "1e21 per cm³": 9.38}, "defects_per_cm3_that_lower_it_by": {"a tenth": 8.5e+17, "half": 2.3e+19}, "with_1e20_defects_per_cm3": {"fall_at_300_K_percent": 73, "added_thermal_resistivity_at_300_K_m_K_per_kW": 21, "other_conductivities_W_per_m_K": {"at 200 K": {"pure": 231, "with_defects": 44.1}, "at 400 K": {"pure": 87.3, "with_defects": 29.1}, "at 600 K": {"pure": 52.9, "with_defects": 22.3}, "with boundaries that limit free paths to 20 nm, at 300 K": {"pure": 15.3, "with_defects": 10.2}, "with boundaries that limit free paths to 100 nm, at 300 K": {"pure": 36.2, "with_defects": 16.3}, "with boundaries that limit free paths to 1000 nm, at 300 K": {"pure": 73.1, "with_defects": 21.4}}, "below_which_half_of_the_heat_is_carried_by_relaxation_times_at_300_K": {"frequency_THz": {"pure": 2.6}, "free_path_nm": {"pure": 540}}, "mean_scattering_rates_of_phonons_at_300_K_per_ns": {"1 THz": {"by_the_defects": 3.0, "in_the_pure_crystal": 1.1}, "1.5 THz": {"by_the_defects": 46, "in_the_pure_crystal": 2.8}, "2 THz": {"by_the_defects": 560, "in_the_pure_crystal": 6.3}, "3 THz": {"by_the_defects": 190, "in_the_pure_crystal": 21}, "4 THz": {"by_the_defects": 180, "in_the_pure_crystal": 66}, "6 THz": {"by_the_defects": 130, "in_the_pure_crystal": 84}}}, "lowest_resonance": {"frequency_THz": 1.8}, "the_neighbours_of_the_empty_site": [{"to": "4 Si", "distance_Å": 2.39}], "Si's_neighbours_in_the_pure_crystal": [{"to": "4 Si", "distance_Å": 2.35, "stretching_constant_eV_per_Å2": 7.7}]}}, "structure": {"host": {"cell_in_Å": {"r²SCAN": {"a": 5.44}, "HSE06": {"a": 5.432}, "PBEsol": {"a": 5.436}}, "sites_in_r²SCAN": [["Si", "8a", 0.125, 0.125, 0.125]], "origin_choice": 2, "starting_structure": "a measured one from the Crystallography Open Database"}, "nearby_atoms_in_r²SCAN_in_Å_from_the_empty_site_with_x_along_a_and_y_in_the_plane_of_a_and_b": [["Si", 1.38, -1.38, 1.38], ["Si", 1.38, 1.38, -1.38], ["Si", -1.38, 1.38, 1.38], ["Si", -1.38, -1.38, -1.38], ["Si", 0.03, 2.71, 2.71], ["Si", 0.03, -2.71, -2.71], ["Si", -2.71, -2.71, 0.03], ["Si", -2.71, -0.03, 2.71], ["Si", 2.71, 2.71, 0.03], ["Si", 2.71, -0.03, -2.71], ["Si", -0.03, 2.71, -2.71], ["Si", -2.71, 0.03, -2.71], ["Si", -2.71, 2.71, -0.03], ["Si", -0.03, -2.71, 2.71], ["Si", 2.71, -2.71, -0.03], ["Si", 2.71, 0.03, 2.71]]}, "notes": {"on all the methods": ["These values are for this defect alone, spread at random, with no clusters or precipitates. The higher concentrations may be far more than the crystal can dissolve.", "A charged defect comes with free carriers or with other defects that balance its charge, and their own scattering is left out, as is any heat that carriers conduct. For a shallow dopant, the free carriers can scatter more than the dopant does.", "Spin–orbit coupling is left out.", "In r²SCAN, the added resistivity at 1e20 per cm³ changes by 2.7% without the finest mesh of wavevectors, by relaxation times, and by 17% if the second neighbours' own force constants come from the strain alone. So the change in the bonds reaches far, and some of it probably lies beyond the atoms that were moved.", "In the small supercell, one k-point leaves a force of up to 0.13 eV/Å in r²SCAN on the structure that was relaxed with several. So the defect feels its periodic images strongly there, and the other methods' differences from r²SCAN are less sure.", "The pure crystal's own force constants and scattering rates were calculated once beforehand, in 83 core-hours, which the runs below leave out.", "VASP prints its BRMIX warning once in a charged cell's first, rough run, since that starts from neutral atoms' density. That one is harmless."], "on r²SCAN": ["An atom beside the defect is held so loosely that it would move by 0.17 Å (root mean square) along its softest direction at 300 K, against 0.07 Å in the pure crystal. Harmonic force constants describe that poorly, so these values are rough.", "Its highest filled level lies only 0.39 eV below the lowest empty one of that spin. The force constants are sensitive to that gap, and phonons may also scatter by exciting the electrons, which is left out.", "Left free, it lost some of the symmetry of r²SCAN's structure in the small supercell, but gained only 4 meV by that. The single k-point lacks that symmetry too and is the likely cause, so it was relaxed again with the symmetry held, and that is the structure used."], "on HSE06": ["An atom beside the defect is held so loosely that it would move by 0.20 Å (root mean square) along its softest direction at 300 K, against 0.07 Å in the pure crystal. Harmonic force constants describe that poorly, so these values are rough.", "Left free, it lost some of the symmetry of r²SCAN's structure in the small supercell, but gained only 5 meV by that. The single k-point lacks that symmetry too and is the likely cause, so it was relaxed again with the symmetry held, and that is the structure used."], "on PBEsol": ["An atom beside the defect is held so loosely that it would move by 0.21 Å (root mean square) along its softest direction at 300 K, against 0.08 Å in the pure crystal. Harmonic force constants describe that poorly, so these values are rough.", "Its highest filled level lies only 0.22 eV below the lowest empty one of that spin. The force constants are sensitive to that gap, and phonons may also scatter by exciting the electrons, which is left out.", "Left free, it lost some of the symmetry of r²SCAN's structure in the small supercell, but gained only 32 meV by that. The single k-point lacks that symmetry too and is the likely cause, so it was relaxed again with the symmetry held, and that is the structure used."]}, "run_times": ["r²SCAN relaxation in VASP, 5 runs (63 to 215 atoms): 386 to 1,333 s each on 32 vCPUs (AMD EPYC, Intel Xeon).", "r²SCAN relaxation in VASP (63 atoms): 83 s on 16 vCPUs (AMD EPYC).", "r²SCAN force constants in VASP (63 atoms): 411 s on 16 vCPUs (AMD EPYC).", "the change in the force constants, and the supercell's stability, 5 runs: 2 to 3 s each on 4 vCPUs (AMD EPYC).", "r²SCAN force constants in VASP, 4 runs (215 atoms): 826 to 1,951 s each on 32 vCPUs (AMD EPYC).", "the change in the force constants, matched between the supercells, 3 runs: 1 to 2 s each on 4 vCPUs (Intel Xeon).", "the T-matrix, and the Boltzmann equation in phono3py, 3 runs: 246 to 384 s each on 16 vCPUs (AMD EPYC, Intel Xeon).", "the scattering's phase shifts, for any resonances, 3 runs: 90 to 118 s each on 16 vCPUs (AMD EPYC).", "HSE06 relaxation in VASP, 2 runs (63 atoms): 244 to 777 s each on 16 vCPUs (AMD EPYC).", "HSE06 force constants in VASP (63 atoms): 426 s on 16 vCPUs (AMD EPYC).", "PBEsol relaxation in VASP, 2 runs (63 atoms): 71 to 168 s each on 16 vCPUs (AMD EPYC).", "PBEsol force constants in VASP (63 atoms): 96 s on 16 vCPUs (AMD EPYC)."]}